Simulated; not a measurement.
{"formula": "TlNpSnBr6", "space_group": "P-31c", "property": "Bader charges", "method": {"name": "r²SCAN+U (U = 1 eV on Np), with Bader's analysis of the density", "program": "our DFT code", "known_error": "In our tests on over 100 crystals, our DFT code's and VASP's mean charges of an element differed by 0.01 e in the median, and by about 0.3 e at most, in perchlorates, where our DFT code's match a calculation with all the electrons."}, "notes": ["A Bader charge is not an oxidation state: in a salt it's usually smaller, and in an alloy it also counts how the atoms share the space.", "Our own script averages the atoms' charges, and gives any maximum of the density on a bond between two like atoms of a non-metal or metalloid to those atoms.", "The values leave out spin–orbit coupling.", "The remaining notes are on the crystal's structure and ground state.", "The ground state's moments on neptunium are the spins alone, without the orbital moments that spin–orbit coupling brings. The real moments on neptunium, and their order, may be quite different, or they may vanish.", "With spin–orbit coupling a gap in r²SCAN+U is usually too narrow, so it needn't be nearer the real one than the gap without.", "r²SCAN+U can choose the wrong magnetic order, or give one to a crystal that really has none."], "caution": "The crystal's structure or ground state is in some doubt; see the notes after the results.", "values": {"mean_charges_e": {"Tl": 0.74, "Np": 1.99, "Sn": 1.21, "Br": -0.66}, "mean_basin_volumes_Å3": {"Tl": 35.0, "Np": 22.4, "Sn": 23.8, "Br": 43.1}}, "structure": {"cell": {"a": 7.613, "c": 14.094}, "sites": [["Tl", "2b", 0, 0, 0], ["Np", "2c", "1/3", "2/3", 0.25], ["Sn", "2d", "2/3", "1/3", 0.25], ["Br", "12i", 0.0072, 0.3698, 0.1306]], "relaxed_in": "r²SCAN+U (U = 1 eV on Np)", "starting_structure": "a calculated one from the Alexandria database"}, "ground_state": {"method": "r²SCAN+U", "program": "our DFT code", "energy_above_hull_meV_per_atom": 36, "magnetic_order": "ferromagnetic", "kind_of_order_is_decided_in_this_method": false}, "notes_on_the_results": {"notes": ["The basins leave out 4% of the cell, where the density is under 0.001 electrons per bohr³.", "The remaining notes are on the crystal's structure and ground state.", "The magnetic order is undecided, since the lowest states are too close to rank with confidence. The spins lie 7.6 Å or more apart and hardly couple, so they would be paramagnetic at all but the lowest temperatures.", "The gap depends on the order: in r²SCAN+U and on the same k-points, another state, with opposed spins and no net moment, has a gap that is 0.09 eV wider."]}, "run_times": {"this_property": ["Our DFT code, r²SCAN+U single point with Bader charges (18 atoms, 75 k-points, spin-polarised): 40 s on 16 vCPUs (Intel Xeon)."]}}